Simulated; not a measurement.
{"formula": "Ca4Al6WO16", "space_group": "I-43m", "property": "the elastic constants, and the bulk, shear and Young's moduli", "method": {"name": "small strains, starting from the crystal as relaxed in PBE", "program": "our DFT code", "run_in": "PBE", "as_run": ["Our DFT code strained the relaxed crystal, in PBE."], "in_general": "The cell is strained slightly along each independent direction, its atoms are relaxed, and the elastic constants are read from the stresses, in the ground state's own method and magnetic order. The moduli are Hill's means for a dense polycrystal at 0 K. They say how a perfect crystal gives at first, and nothing of when it yields or breaks. Our DFT code, VASP or ABINIT gives the forces and stresses, and our own scripts fit the constants to them. Outside our DFT code they also relax the atoms, and they correct VASP's stress for its cutoff."}, "notes": ["Our DFT code strained the relaxed crystal, in PBE."], "values": {"bulk_modulus_in_GPa": 82, "shear_modulus_in_GPa": 34, "Young's_modulus_in_GPa": 90}, "structure": {"cell": {"a": 9.451}, "sites": [["Ca", "8c", 0.248, 0.248, 0.248], ["Al", "12d", 0.25, 0.5, 0], ["W", "2a", 0, 0, 0], ["O", "8c", 0.1091, 0.1091, 0.1091], ["O", "24g", 0.1535, 0.1535, 0.5444]], "relaxed_in": "PBE", "starting_structure": "a calculated one from the Materials Project"}, "notes_on_the_results": {"notes": ["Elastic constants in GPa (atoms relaxed under strains of about 1%): C₁₁ = 106, C₁₂ = 69.2, C₄₄ = 51.8.", "A polycrystal, by Hill's mean: bulk modulus 81.6 GPa, shear modulus 34.4 GPa, Young's modulus 90.4 GPa, Poisson's ratio 0.32."]}, "run_times": {"this_calculation": ["Our DFT code, PBE relaxation in a fixed cell for the elastic constants, 2 runs (27 atoms, 4×4×4 k-mesh, 5 steps): 26 to 27 s each on 16 vCPUs (Intel Xeon).", "Our DFT code, PBE relaxation in a fixed cell for the elastic constants (27 atoms, 4×4×4 k-mesh, 2 steps): 15 s on 4 vCPUs (AMD EPYC).", "Together these used 15 vCPU-minutes."]}}